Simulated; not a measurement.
{"formula": "SrY3Ir", "space_group": "P2_1/m", "property": "Mössbauer parameters", "of": {"nucleus": "193Ir"}, "method": {"name": "r²SCAN", "program": "dft", "known_error": "These runs use the DFT code's usual PAW data, as the ground state did."}, "notes": ["The hyperfine field rests on the calculated magnetic order, leaves out its orbital and dipolar parts, which can be as large, and isn't given as a value. It has hardly been tested at this nucleus, and may be several times off.", "Spin–orbit coupling is left out, which can move the gradients at and beside Ir. In our tests it moved some heavy elements' by next to nothing, and Bi's in Bi₂Se₃ by over half.", "The gradients are those of the magnetic state, whose order, uneven filling of the orbitals or slight distortion can give a site a gradient or an asymmetry that the structure's symmetry forbids."], "caution": "The crystal's structure or ground state is in some doubt; see the notes after the results.", "structure": {"cell": {"a": 9.276, "b": 3.795, "c": 9.431, "beta": 104.27}, "sites": [["Sr", "2e", 0.1948, 0.25, 0.025], ["Y", "2e", 0.5913, 0.25, 0.2149], ["Y", "2e", 0.664, 0.25, 0.5908], ["Y", "2e", 0.977, 0.25, 0.345], ["Ir", "2e", 0.2345, 0.25, 0.5895]], "relaxed_in": "r²SCAN", "starting_structure": "a calculated one from the Open Quantum Materials Database"}, "values": {"sites": {"Ir": {"isomer_shift_mm_per_s": 2.66, "quadrupole_splitting_mm_per_s": -3.89, "Vzz_1e21_V_per_m2": -24.6, "asymmetry": 0.39, "Vzz_axis": "at 49° to its shortest bond (to Y)", "contact_hyperfine_field_T": null}}}, "ground_state": {"method": "r²SCAN", "program": "dft", "energy_above_hull_meV_per_atom": 86, "magnetic_order": "ferrimagnetic", "kind_of_order_is_decided_in_this_method": false}, "notes_on_the_results": {"notes": ["The parameters are for atoms at rest. Velocities are for the γ ray of 73 keV. The splitting has the sign of eQVzz, for the ground level's tabulated quadrupole moment Q of +751 mb (Stone, IAEA, INDC(NDS)-0833, 2021).", "At Ir the calculation gives a contact hyperfine field of size 3.8 T.", "The isomer shift is against Ir metal, from the density at the nucleus by a straight line that is fitted to the measured shifts of 7 sites. So few sites make the known error itself unsure, and five of them are complex ions, which we calculated in salts of our own choice.", "The remaining notes are on the crystal's structure and ground state.", "The magnetic order is undecided, since a rougher run with opposed spins, which are slight within the atomic spheres, ended near or below parallel spins and wasn't followed up. DFT often gives a metal weak moments that the real one lacks, so this one's may not be real."]}, "run_times": {"this_property": ["r²SCAN single point with electric field gradients (10 atoms, 1,188 k-points, spin-polarised): 5.2 min on 16 vCPUs (Intel Xeon).", "r²SCAN single point with electric field gradients on a coarser k-mesh as a check (10 atoms, 576 k-points, spin-polarised): 3.9 min on 16 vCPUs (Intel Xeon).", "Together these used 2.4 vCPU-hours."]}}